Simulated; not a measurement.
{"formula": "ScThI6", "space_group": "P-31m", "property": "effective masses", "method": {"name": "r²SCAN+rVV10 without spin–orbit coupling or phonons, as the bare bands' conductivity masses, averaged over each edge's carriers at 300 K", "program": "The DFT code and BoltzTraP2 26.3.1", "known_error": "We have no test on magnets or on bands as narrow as its holes', whose masses depend strongly on the functional, and whose real carriers often hop as small polarons."}, "notes": ["A carrier's mass is the harmonic mean over directions.", "The distance to the next band is the least at one k-point, among the states within 0.1 eV of the edge.", "The masses are averaged over magnetic domains.", "The moments are held in their order, which a real crystal may have lost at 300 K. Another order, even of nearly the same energy, can halve or double a heavy mass.", "In reality an actinide's 5f bands are much changed by spin–orbit coupling and by correlation, which are left out, so the figures for any edge that is made of them are only a rough guide.", "The remaining notes are on the crystal's structure and ground state.", "Without a U, the gap in r²SCAN+rVV10 of a compound with moments on an open d shell can be several times too narrow.", "r²SCAN+rVV10 can choose the wrong magnetic order, or give one to a crystal that really has none."], "values": {"electron_mass_mₑ": 1.8, "electron_masses_by_direction_mₑ": {"in the ab plane": 9.7, "along c": 0.66}, "electron_density_of_states_mass_mₑ": 3.5, "effective_density_of_conduction_states_at_300_K_per_cm3": 1.6e+20, "distance_to_the_next_conduction_band_of_its_spin_eV": 0.34, "hole_mass_mₑ": 4.5, "hole_masses_by_direction_mₑ": {"in the ab plane": 12, "along c": 2.0}, "hole_density_of_states_mass_mₑ": 7.1, "effective_density_of_valence_states_at_300_K_per_cm3": 4.7e+20, "distance_to_the_next_valence_band_of_its_spin_eV": 1.6}, "structure": {"cell": {"a": 7.385, "c": 7.143}, "sites": [["Sc", "1a", 0, 0, 0], ["Th", "1b", 0, 0, 0.5], ["I", "6k", 0.3296, 0, 0.2346]], "relaxed_in": "r²SCAN+rVV10", "starting_structure": "a calculated one from the Alexandria database"}, "ground_state": {"method": "r²SCAN+rVV10", "program": "dft", "energy_above_hull_meV_per_atom": 10, "magnetic_order": "antiferromagnetic"}, "notes_on_the_results": {"notes": ["The magnetic cell is twice as large as the crystal's primitive cell. That folds the bands, so the next band can be the same one, brought from another wavevector.", "The remaining notes are on the crystal's structure and ground state.", "The crystal's relaxation began in space group C2/m with 8 atoms in the primitive cell, and ended within 0.03 Å of the higher symmetry of space group P-31m."]}, "run_times": {"this_property": ["r²SCAN+rVV10 single point with band energies, 5 runs (16 atoms, 72 k-points, spin-polarised): from 41 s (bands at 30 k-points) to 2.9 min (bands at 257 k-points) on 16 vCPUs, summing to 11 min.", "BoltzTraP2, band interpolation and Boltzmann transport (16 atoms, 8 bands, 462 irreducible k-points): 3 s on 4 vCPUs (AMD EPYC).", "Together these used 2.9 vCPU-hours."]}}